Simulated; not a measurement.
{"formula": "Y2Cu5Zn12", "space_group": "R-3m", "property": "Bader charges", "method": {"name": "r²SCAN, with Bader's analysis of the density", "program": "our DFT code", "known_error": "In our tests on over 100 crystals, our DFT code's and VASP's mean charges of an element differed by 0.01 e in the median, and by about 0.3 e at most, in perchlorates, where our DFT code's match a calculation with all the electrons."}, "notes": ["Sites are numbered by element in the order of the structure's list, and are given only where an element's atoms differ by 0.05 e or more.", "A Bader charge is not an oxidation state: in a salt it's usually smaller, and in an alloy it also counts how the atoms share the space.", "Our own script averages the atoms' charges, and gives any maximum of the density on a bond between two like atoms of a non-metal or metalloid to those atoms.", "Electrons between the atoms, as in an electride, count as an atom's unless the density has a maximum there."], "values": {"mean_charges_e": {"Y": 1.66, "Cu": -0.28, "Zn": -0.16}, "charges_of_unlike_sites_e": {"Cu1": -0.17, "Cu2": -0.35, "Zn1": -0.13, "Zn2": -0.19}, "mean_basin_volumes_Å3": {"Y": 16.0, "Cu": 13.6, "Zn": 15.0}}, "structure": {"cell": {"a": 8.727, "c": 12.762}, "sites": [["Y", "6c", 0, 0, 0.3368], ["Cu", "6c", 0, 0, 0.1005], ["Cu", "9d", 0.5, 0, 0.5], ["Zn", "18f", 0.2899, 0, 0], ["Zn", "18h", 0.1652, 0.8348, 0.1808]], "relaxed_in": "r²SCAN", "starting_structure": "a calculated one from the Alexandria database"}, "ground_state": {"method": "r²SCAN", "program": "our DFT code", "energy_above_hull_meV_per_atom": 5, "magnetic_order": "none"}, "run_times": {"this_property": ["Our DFT code, r²SCAN single point with Bader charges (19 atoms, 400 k-points): 27 s on 16 vCPUs (AMD EPYC)."]}}